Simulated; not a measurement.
{"material": "amorphous Sn₆₁Zn₃₉ oxide", "nominal_atomic_percent": {"O": 61.69, "Sn": 23.37, "Zn": 14.94}, "how_its_cells_were_made": "The learned potential PET-MAD-S 1.6 cooled 6 melts of about 100 atoms (starting temperature 3200 to 3500 K) at 70 to 77 K/ps, with its pressure corrected to DFT's, to 45% of their starting temperature, and then to 300 K in a few ps. VASP, in r²SCAN+rVV10 without spin, then relaxed each glass's atoms and volume at 0 K. Springs kept the hot anions from pairing. So fast a quench leaves more disorder than a real glass has, and the composition may really crystallise or unmix.", "cell": "Number 6 of 6. One cell's values scatter about the glass's.", "atoms_in_the_cell": {"O": 63, "Sn": 24, "Zn": 15}, "structure": {"method": "A learned potential's quench, last relaxed in r²SCAN+rVV10 by our DFT code.", "cubic_cell_side_angstrom": 10.776, "positions_angstrom": {"O": [[6.03, 9.59, 6.65], [6.63, 6.46, 2.6], [0.73, 4.44, 7.9], [0.35, 8.7, 0.22], [5.84, 5.64, 5.34], [0.09, 2.01, 10.1], [5.59, 3.51, 3.03], [3.52, 8.0, 0.97], [10.08, 6.75, 7.79], [3.96, 2.47, 0.89], [4.63, 8.7, 9.36], [5.05, 1.32, 4.65], [8.48, 10.37, 6.19], [1.33, 8.79, 2.56], [4.52, 3.96, 6.68], [6.95, 7.1, 8.23], [2.42, 8.1, 5.26], [1.01, 6.3, 10.24], [8.46, 7.28, 10.55], [1.35, 6.02, 2.56], [9.6, 3.01, 7.09], [7.97, 1.38, 9.51], [2.23, 0.07, 4.74], [7.35, 4.47, 7.75], [2.33, 10.76, 10.49], [3.47, 0.39, 7.8], [1.08, 1.02, 1.95], [9.14, 4.15, 9.78], [2.51, 2.77, 9.16], [9.79, 10.31, 3.23], [1.67, 8.39, 8.23], [3.17, 5.05, 4.53], [1.3, 3.63, 1.01], [7.99, 7.69, 5.68], [4.47, 7.99, 3.66], [2.37, 6.09, 6.94], [4.13, 10.46, 2.42], [6.34, 9.11, 0.91], [6.8, 3.8, 0.43], [0.43, 3.67, 4.24], [7.79, 1.88, 4.55], [5.9, 1.38, 7.33], [4.06, 5.53, 9.13], [10.6, 8.9, 5.65], [6.62, 1.13, 1.89], [5.94, 6.19, 0.14], [9.53, 9.22, 8.52], [5.31, 3.23, 9.17], [7.13, 9.89, 3.97], [7.08, 9.65, 9.13], [0.31, 5.96, 5.32], [9.14, 7.23, 3.45], [8.71, 4.71, 4.42], [9.55, 5.18, 1.64], [2.1, 2.63, 6.49], [9.0, 10.64, 0.6], [2.97, 2.65, 3.41], [4.67, 7.2, 7.0], [9.11, 2.58, 2.13], [5.21, 0.44, 10.2], [10.6, 1.33, 5.08], [0.38, 0.51, 8.03], [3.71, 5.27, 1.34]], "Sn": [[4.83, 4.32, 0.05], [5.64, 5.52, 7.56], [0.87, 7.5, 6.57], [10.12, 3.49, 0.65], [10.4, 5.62, 3.43], [7.44, 6.28, 4.35], [0.66, 2.48, 8.1], [2.07, 1.86, 0.3], [10.21, 7.63, 9.61], [7.37, 3.21, 9.31], [5.25, 10.39, 8.34], [7.07, 0.14, 0.14], [2.83, 9.34, 3.67], [4.02, 2.34, 7.73], [9.37, 2.89, 5.12], [6.63, 0.48, 5.53], [4.71, 1.68, 2.68], [3.93, 6.78, 5.24], [7.86, 8.77, 7.4], [6.5, 7.87, 10.07], [1.66, 7.39, 1.1], [1.36, 1.58, 3.85], [1.69, 4.51, 5.87], [8.99, 9.03, 4.43]], "Zn": [[9.45, 4.92, 7.92], [3.4, 7.47, 8.5], [2.11, 5.17, 9.07], [9.7, 0.25, 9.55], [7.81, 5.91, 1.05], [1.94, 10.24, 8.68], [5.82, 9.28, 2.76], [4.83, 6.79, 1.83], [2.52, 4.36, 2.51], [3.95, 9.84, 0.35], [0.02, 10.08, 1.58], [10.51, 10.67, 6.36], [8.47, 0.77, 2.7], [7.29, 3.16, 2.27], [4.89, 3.72, 4.78]]}}, "density": {"method": "The volume that VASP's r²SCAN+rVV10 gave after the learned potential's quench.", "known_error": "It was 4% from the measured density (root mean square) in 45 oxide glasses and dense films.", "g_per_cm3": 6.42}, "thermal_conductivity": {"method": "Calculated by the harmonic theory of Allen and Feldman, in r²SCAN+rVV10 without spin, by our plane-wave PAW DFT code. That relaxed the cell's atoms again at its volume, to 0.003 eV/Å, and found its force constants by perturbation theory, at 500 eV and Γ. They were interpolated to 4×4×4 wavevectors, with the long-ranged forces of the Born charges. A mode's diffusivity sums its couplings to the others by the heat flux, and we gave that sum's delta function a Gaussian's standard deviation of 1 meV, which is four spacings of the lower half of the modes. The modes have Bose–Einstein statistics, and the structure is frozen at every temperature. Anharmonicity, the long free paths of sound waves, any electrons' heat and a film's interfaces are left out.", "known_error": "It usually reads low, and it failed its check on films. For about 55 bulk oxide glasses at room temperature, it gave a median 0.8 of the measured value, and 0.65 to 1.1 for eight in ten. About a quarter of those were measured as diffusivities, which we multiplied by our own heat capacities. For 19 oxide and nitride films the median was 0.8 too, but that range was 0.5 to 1.6, and it predicted the changes between one laboratory's films no better than assuming none. In–Zn and In–Ga–Zn oxides read 0.45 to 0.75, and no oxide of Hf or Zr could be checked. Other temperatures are nearly unchecked, and the cold values can be much lower still, as Si₃N₄'s was at 100 K.", "cautions": ["Some of these results are doubtful; see the notes after them."], "at_300_k_w_per_m_k": 0.791, "along_x_y_and_z_at_300_k_w_per_m_k": [0.797, 0.798, 0.777], "by_temperature_w_per_m_k": {"100 K": 0.439, "150 K": 0.581, "200 K": 0.677, "250 K": 0.744, "300 K": 0.791, "400 K": 0.847, "500 K": 0.878, "600 K": 0.896}, "notes_on_the_results": {"cautions": ["In this cell, the Bragg reflections are near or over our limit for a glass, so there may be some crystalline order."]}}, "dielectric_response": {"method": "Perturbation theory in r²SCAN+rVV10 by our DFT code, on a shifted 2×2×2 mesh, with the ions' part from the harmonic modes at Γ. One soft mode can dominate that part in a cell.", "known_error": "These weren't themselves checked against measurements. In 356 oxide cells both constants were a median 2% above those of a method in VASP, whose static constant erred by about 25% against measured oxides. That one was 1.6 to 1.8 times too high for five of nine films with much La or Zr, and only 0.4 to 0.6 of the four highest measured constants, those of Nb₂O₅, SrTa₂O₆, LaLuO₃ and a bismuth borate.", "electronic_dielectric_constant": 4.36, "static_dielectric_constant": 16.2, "mean_born_charges_e": {"O": -2.07, "Sn": 4.01, "Zn": 2.27}}, "run_times": ["r²SCAN+rVV10 relaxation, perturbation theory with a field and Allen–Feldman sums in our DFT code (102 atoms): 771 s on 16 vCPUs (AMD EPYC)."]}